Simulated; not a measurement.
{"material": "Au on CdTe(110)", "family": "semiconductors under one contact", "design": {"semiconductor": "CdTe", "face": "(110)", "contact": "Au"}, "name": "Au on CdTe(110)", "semiconductor": "CdTe", "semiconductor_face": "(110)", "contact": "Au", "contact_structure": "fcc", "contact_space_group": "Fm-3m", "spin": "none, so any magnetic order is left out", "terminating_element": null, "segregated_element": null, "method": "Periodic cells of alternating semiconductor and contact, each with two interfaces and its own orientation of the contact, which takes the strain. The learned potential PET-MAD chose each cell's endings and arrangement. Our DFT code then relaxed all but the semiconductor's middle in r²SCAN (PAW, 480 eV). A barrier joins r²SCAN's Fermi level to the bulk's HSE06 band edges through the electrostatic potential in that middle, with spin–orbit coupling in the valence edge. It and the interface energy are means of the cell's two interfaces. The interface energy is against the bulk semiconductor and the strained contact, whose strain energy is the learned potential's, at the chemical potentials given, and against the pure element for any added atoms. A relaxation has settled once its forces are under 0.12 eV/Å and the next step promises under 0.03 eV, or once they are under 0.35 eV/Å and two steps have gained under 0.03 eV.", "check_against_measurements": {"summary": "The calculated electron barriers were compared with 84 published values, for cleanly laid metals and a few silicides on 16 semiconductors, and their difference between two semiconductors under one contact was 0.42 eV off (root mean square), or 0.38 eV without two partly finished cases. Diamond, SiC, GaN and ZnO were then set aside, as their barriers had been 0.6 to 1.2 eV off in separate checks of changing the contact, and on the other eleven it was 0.30 eV off, against 0.58 eV for predicting none, with barriers that were 0.16 eV too low on average, and nearly 0.4 eV on ZnS, ZnTe and CdTe. The difference between two contacts on one III–V crystal was worse than predicting none, and so was that between two nitrides or other such compounds on Si or Ge. On Ge, counting a later comparison, six of the seven contacts that were calculated under 0.35 eV measure 0.49 to 0.60. The ordered alloys, InAs, GaSb, AlSb, AlP, BP, BAs, BeTe, CdSe, the polar faces of CdS, compound contacts on any of these but Si and Ge, hole barriers, interface energies and the effect of changing the face are unchecked.", "properties": {"electron barrier": {"bar": "missed, with an error in a change of 0.42 eV, against a bar of 0.40 and 1.50 for predicting no change, once two partly finished cases are counted", "least_change_taken_as_resolved": "0.45 eV"}}, "failed": {"a barrier's change between two contacts on one III–V crystal": "an error in a change of 0.22 eV, against a bar of 0.40 and 0.17 for predicting no change", "a barrier's change between two nitrides or other such compounds on Si or Ge": "an error in a change of 0.36 eV, against a bar of 0.40 and 0.26 for predicting no change"}}, "notes": ["every interface is clean and at 0 K; the search lets the outer 3 to 4 Å of each crystal mix, which for a reactive metal can take up most or all of the contact, as that may be only 11 Å thick", "the search is short and can miss the lowest arrangement, and the barriers have no image lowering or band bending", "the k-mesh is shifted to leave out the zone's centre, so states at a band's very edge aren't sampled; a negative barrier means that the Fermi level lies in the band, and its size is rough", "VASP supplied the band edges' small steps from the k-mesh to the true extrema, and the spin–orbit shift"], "electron_barrier_eV": 0.31, "hole_barrier_eV": 0.93, "hse06_band_gap_eV": 1.24, "interface_energy_J_per_m2": 0.65, "values_are": "means over the cells", "cells_without_a_result": 0, "barrier_standard_error_eV": 0.1, "barrier_standard_error_is": "from the 0.14 eV by which such a contact's cells usually scatter", "chemical_potentials_against_the_elements_eV": {"Cd": -0.57, "Te": -0.57, "Au": 0.0}, "cells": [{"contact_face": "(110)", "contact_strains_percent": [-2.6, -2.6], "area_angstrom2": 91.3, "formula": "Au72Cd34Te33", "electron_barrier_eV": 0.36, "hole_barrier_eV": 0.88, "interface_energy_J_per_m2": 0.6, "k_mesh": [4, 2, 1], "largest_force_eV_per_angstrom": 0.036, "relaxation_settled": true, "thickest_mixed_layer_angstrom": 0.0, "contact_atoms": 72, "contact_atoms_over_3.6_angstrom_from_the_semiconductors": 51, "structure_from_the_learned_potential": {"lattice_angstrom": [[4.639, 6.561, 0.0], [-9.278, 6.561, 0.0], [-0.197, -2.941, 39.858]], "species": ["Au", "Au", "Au", "Au", "Au", "Au", "Au", "Au", "Au", "Au", "Au", "Au", "Au", "Au", "Au", "Au", "Au", "Au", "Au", "Au", "Au", "Au", "Au", "Au", "Au", "Cd", "Te", "Cd", "Cd", "Te", "Te", "Te", "Te", "Cd", "Cd", "Te", "Cd", "Te", "Te", "Te", "Cd", "Cd", "Cd", "Te", "Te", "Te", "Cd", "Cd", "Cd", "Te", "Te", "Te", "Cd", "Cd", "Cd", "Te", "Te", "Te", "Cd", "Cd", "Cd", "Te", "Te", "Te", "Cd", "Cd", "Cd", "Te", "Te", "Te", "Cd", "Cd", "Cd", "Te", "Te", "Te", "Cd", "Cd", "Cd", "Cd", "Te", "Cd", "Cd", "Te", "Te", "Te", "Cd", "Te", "Te", "Cd", "Cd", "Cd", "Au", "Au", "Au", "Au", "Au", "Au", "Au", "Au", "Au", "Au", "Au", "Au", "Au", "Au", "Au", "Au", "Au", "Au", "Au", "Au", "Au", "Au", "Au", "Au", "Au", "Au", "Au", "Au", "Au", "Au", "Au", "Au", "Au", "Au", "Au", "Au", "Au", "Au", "Au", "Au", "Au", "Au", "Au", "Au", "Au", "Au", "Au"], "cartesian_positions_angstrom": [[-3.065, 9.641, -16.924], [-7.711, 7.998, -16.907], [-0.722, 7.995, -16.86], [-5.358, 6.365, -16.869], [-0.725, 3.09, -16.847], [1.572, 6.366, -16.823], [-3.035, 4.719, -16.814], [-5.371, 11.296, -16.836], [-5.366, 3.917, -15.368], [-5.386, 8.769, -15.355], [1.561, 3.921, -15.327], [-7.67, 5.591, -15.34], [-0.753, 0.642, -15.295], [-3.005, 7.178, -15.293], [-3.046, 2.259, -15.262], [-0.72, 5.539, -15.264], [-3.055, 9.641, -13.99], [-5.426, 11.19, -13.906], [-2.972, 4.766, -13.8], [-7.583, 8.048, -13.806], [-5.36, 6.414, -13.789], [-0.764, 8.108, -13.706], [-0.69, 3.04, -13.643], [1.53, 6.457, -13.657], [-0.494, 0.558, -12.397], [-3.016, 2.361, -12.178], [0.172, 5.05, -11.746], [-6.969, 9.687, -11.668], [-1.912, 9.524, -11.536], [-4.588, 5.06, -11.553], [-4.476, 11.193, -11.308], [-2.401, 1.732, -9.407], [-6.943, 8.182, -9.268], [0.083, 6.444, -9.219], [-0.069, 0.152, -9.28], [-2.207, 8.145, -9.142], [-4.579, 6.64, -9.179], [-4.64, 4.923, -6.943], [-4.661, 11.534, -6.994], [0.01, 4.85, -6.919], [-2.347, 9.907, -6.907], [-6.917, 9.825, -6.956], [-2.347, 3.27, -6.973], [-2.32, 8.201, -4.639], [-6.959, 8.201, -4.639], [-2.32, 1.64, -4.639], [-4.639, 6.561, -4.639], [-9.278, 6.561, -4.639], [0.0, 6.561, -4.639], [-4.639, 4.92, -2.32], [-4.639, 11.481, -2.32], [0.0, 4.92, -2.32], [-2.32, 9.841, -2.32], [-6.959, 9.841, -2.32], [-2.32, 3.28, -2.32], [-2.32, 8.201, 0.0], [-6.959, 8.201, 0.0], [-2.32, 1.64, 0.0], [-4.639, 6.561, 0.0], [-9.278, 6.561, 0.0], [0.0, 6.561, 0.0], [-4.639, 4.92, 2.32], [-4.639, 11.481, 2.32], [0.0, 4.92, 2.32], [-2.32, 9.841, 2.32], [-6.959, 9.841, 2.32], [-2.32, 3.28, 2.32], [-2.32, 8.201, 4.639], [-6.959, 8.201, 4.639], [-2.32, 1.64, 4.639], [-4.639, 6.561, 4.639], [-9.278, 6.561, 4.639], [0.0, 6.561, 4.639], [-4.65, 4.863, 6.936], [-4.603, 11.449, 6.912], [-0.017, 4.958, 6.98], [-2.323, 9.76, 7.037], [-6.963, 9.911, 6.896], [-2.301, 3.292, 6.94], [0.008, 0.097, 9.088], [-6.851, 8.136, 9.119], [-0.058, 6.641, 9.285], [-4.549, 6.464, 9.24], [2.296, 8.196, 9.24], [-2.371, 8.271, 9.503], [0.164, 4.7, 11.394], [-6.697, 9.588, 11.487], [-4.65, 11.798, 11.55], [-4.264, 4.968, 11.74], [-1.868, 2.728, 11.825], [-3.199, 9.137, 12.195], [-6.897, 6.002, 12.895], [3.635, 6.806, 13.555], [-3.246, 6.69, 13.639], [-0.952, 10.012, 13.67], [-5.573, 8.358, 13.705], [1.333, 8.34, 13.876], [-0.917, 5.051, 13.855], [1.429, 3.395, 13.957], [-3.235, 9.225, 15.097], [-0.982, 7.546, 15.168], [-7.914, 7.421, 15.189], [-5.499, 10.892, 15.197], [-0.938, 2.52, 15.244], [1.433, 5.908, 15.288], [-3.246, 4.274, 15.3], [-5.565, 5.902, 15.362], [-0.921, 5.071, 16.766], [-0.934, 9.97, 16.77], [-5.535, 8.402, 16.76], [-3.261, 11.593, 16.745], [-3.23, 6.732, 16.795], [3.725, 6.699, 16.806], [1.368, 8.334, 16.851], [1.378, 3.416, 16.836], [-5.566, 10.804, 18.351], [-7.872, 7.519, 18.321], [1.388, 5.884, 18.378], [-0.934, 2.598, 18.363], [-0.935, 7.522, 18.354], [-3.249, 4.242, 18.365], [-3.241, 9.172, 18.32], [-5.569, 5.888, 18.342], [1.392, 3.424, 19.898], [3.713, 6.698, 19.904], [-0.928, 5.061, 19.89], [1.394, 8.34, 19.925], [-3.248, 6.707, 19.883], [-0.932, 9.984, 19.89], [-5.572, 8.347, 19.889], [-3.251, 11.629, 19.877], [-0.924, 2.601, 21.45], [1.392, 5.883, 21.475], [-3.245, 4.233, 21.442], [-0.919, 7.526, 21.439], [-5.575, 5.887, 21.418], [-3.256, 9.165, 21.41], [-7.884, 7.533, 21.433], [-5.584, 10.799, 21.46]]}, "structure_relaxed_in_r2scan": {"lattice_angstrom": [[4.639, 6.561, 0.0], [-9.278, 6.561, 0.0], [-0.226, -2.903, 39.778]], "species": ["Au", "Au", "Au", "Au", "Au", "Au", "Au", "Au", "Au", "Au", "Au", "Au", "Au", "Au", "Au", "Au", "Au", "Au", "Au", "Au", "Au", "Au", "Au", "Au", "Au", "Cd", "Te", "Cd", "Cd", "Te", "Te", "Te", "Te", "Cd", "Cd", "Te", "Cd", "Te", "Te", "Te", "Cd", "Cd", "Cd", "Te", "Te", "Te", "Cd", "Cd", "Cd", "Te", "Te", "Te", "Cd", "Cd", "Cd", "Te", "Te", "Te", "Cd", "Cd", "Cd", "Te", "Te", "Te", "Cd", "Cd", "Cd", "Te", "Te", "Te", "Cd", "Cd", "Cd", "Te", "Te", "Te", "Cd", "Cd", "Cd", "Cd", "Te", "Cd", "Cd", "Te", "Te", "Te", "Cd", "Te", "Te", "Cd", "Cd", "Cd", "Au", "Au", "Au", "Au", "Au", "Au", "Au", "Au", "Au", "Au", "Au", "Au", "Au", "Au", "Au", "Au", "Au", "Au", "Au", "Au", "Au", "Au", "Au", "Au", "Au", "Au", "Au", "Au", "Au", "Au", "Au", "Au", "Au", "Au", "Au", "Au", "Au", "Au", "Au", "Au", "Au", "Au", "Au", "Au", "Au", "Au", "Au"], "cartesian_positions_angstrom": [[-3.053, 9.62, -16.92], [-7.707, 7.977, -16.895], [-0.71, 7.978, -16.854], [-5.353, 6.352, -16.843], [-0.706, 3.067, -16.84], [1.578, 6.357, -16.802], [-3.015, 4.699, -16.799], [-5.363, 11.272, -16.81], [-5.351, 3.915, -15.368], [-5.384, 8.76, -15.358], [1.555, 3.903, -15.321], [-7.688, 5.572, -15.336], [-0.747, 0.612, -15.306], [-3.004, 7.142, -15.303], [-3.045, 2.243, -15.242], [-0.713, 5.527, -15.277], [-3.049, 9.623, -14.033], [-5.443, 11.139, -13.895], [-2.96, 4.724, -13.807], [-7.588, 8.028, -13.808], [-5.362, 6.39, -13.812], [-0.771, 8.091, -13.701], [-0.669, 3.033, -13.655], [1.506, 6.426, -13.652], [-0.516, 0.529, -12.422], [-2.973, 2.32, -12.198], [0.166, 5.035, -11.695], [-6.97, 9.715, -11.732], [-1.91, 9.574, -11.571], [-4.567, 5.082, -11.564], [-4.482, 11.218, -11.274], [-2.42, 1.762, -9.384], [-6.962, 8.21, -9.288], [0.079, 6.459, -9.218], [-0.098, 0.17, -9.296], [-2.22, 8.167, -9.163], [-4.601, 6.665, -9.203], [-4.65, 4.943, -6.949], [-4.661, 11.55, -6.989], [0.008, 4.859, -6.909], [-2.352, 9.904, -6.926], [-6.916, 9.831, -6.97], [-2.357, 3.287, -6.965], [-2.32, 8.201, -4.639], [-6.959, 8.201, -4.639], [-2.32, 1.64, -4.639], [-4.639, 6.561, -4.639], [-9.278, 6.561, -4.639], [0.0, 6.561, -4.639], [-4.639, 4.92, -2.32], [-4.639, 11.481, -2.32], [0.0, 4.92, -2.32], [-2.32, 9.841, -2.32], [-6.959, 9.841, -2.32], [-2.32, 3.28, -2.32], [-2.32, 8.201, 0.0], [-6.959, 8.201, 0.0], [-2.32, 1.64, 0.0], [-4.639, 6.561, 0.0], [-9.278, 6.561, 0.0], [0.0, 6.561, 0.0], [-4.639, 4.92, 2.32], [-4.639, 11.481, 2.32], [0.0, 4.92, 2.32], [-2.32, 9.841, 2.32], [-6.959, 9.841, 2.32], [-2.32, 3.28, 2.32], [-2.32, 8.201, 4.639], [-6.959, 8.201, 4.639], [-2.32, 1.64, 4.639], [-4.639, 6.561, 4.639], [-9.278, 6.561, 4.639], [0.0, 6.561, 4.639], [-4.647, 4.871, 6.929], [-4.604, 11.461, 6.917], [-0.019, 4.962, 6.982], [-2.32, 9.766, 7.037], [-6.967, 9.91, 6.911], [-2.302, 3.287, 6.955], [0.004, 0.105, 9.113], [-6.847, 8.155, 9.14], [-0.077, 6.624, 9.32], [-4.546, 6.468, 9.247], [2.279, 8.194, 9.248], [-2.366, 8.289, 9.489], [0.17, 4.648, 11.387], [-6.667, 9.6, 11.53], [-4.633, 11.81, 11.564], [-4.263, 4.984, 11.708], [-1.898, 2.739, 11.861], [-3.145, 9.099, 12.225], [-6.869, 5.962, 12.923], [3.621, 6.821, 13.555], [-3.262, 6.669, 13.656], [-0.936, 10.023, 13.708], [-5.57, 8.335, 13.74], [1.331, 8.322, 13.914], [-0.905, 5.06, 13.849], [1.448, 3.396, 14.011], [-3.239, 9.223, 15.103], [-0.993, 7.53, 15.188], [-7.92, 7.374, 15.174], [-5.477, 10.916, 15.196], [-0.932, 2.525, 15.258], [1.428, 5.894, 15.334], [-3.231, 4.265, 15.315], [-5.547, 5.887, 15.398], [-0.923, 5.068, 16.76], [-0.93, 9.953, 16.786], [-5.52, 8.414, 16.781], [-3.249, 11.574, 16.739], [-3.228, 6.743, 16.805], [3.732, 6.701, 16.812], [1.357, 8.331, 16.873], [1.383, 3.4, 16.849], [-5.571, 10.809, 18.35], [-7.86, 7.512, 18.293], [1.385, 5.885, 18.368], [-0.946, 2.603, 18.322], [-0.936, 7.513, 18.361], [-3.253, 4.243, 18.353], [-3.227, 9.178, 18.315], [-5.567, 5.884, 18.353], [1.382, 3.424, 19.877], [3.714, 6.708, 19.86], [-0.93, 5.066, 19.852], [1.389, 8.341, 19.928], [-3.254, 6.706, 19.859], [-0.929, 9.986, 19.882], [-5.574, 8.357, 19.868], [-3.261, 11.633, 19.835], [-0.927, 2.61, 21.382], [1.393, 5.894, 21.433], [-3.248, 4.244, 21.407], [-0.928, 7.536, 21.412], [-5.599, 5.899, 21.383], [-3.268, 9.177, 21.361], [-7.889, 7.545, 21.39], [-5.598, 10.805, 21.413]]}}, {"contact_face": "(100)", "contact_strains_percent": [6.7, 0.6], "area_angstrom2": 91.3, "formula": "Au72Cd36Te36", "electron_barrier_eV": 0.27, "hole_barrier_eV": 0.98, "interface_energy_J_per_m2": 0.7, "k_mesh": [4, 2, 1], "largest_force_eV_per_angstrom": 0.061, "relaxation_settled": true, "thickest_mixed_layer_angstrom": 0.0, "contact_atoms": 72, "contact_atoms_over_3.6_angstrom_from_the_semiconductors": 50, "structure_from_the_learned_potential": {"lattice_angstrom": [[0.0, 6.561, 0.0], [-13.917, 0.0, 0.0], [-1.836, -1.964, 41.847]], "species": ["Au", "Au", "Au", "Au", "Au", "Au", "Au", "Au", "Au", "Au", "Au", "Au", "Au", "Au", "Au", "Au", "Au", "Au", "Au", "Au", "Au", "Cd", "Cd", "Te", "Te", "Te", "Cd", "Te", "Cd", "Te", "Cd", "Cd", "Te", "Te", "Te", "Te", "Cd", "Cd", "Cd", "Te", "Te", "Te", "Cd", "Cd", "Cd", "Te", "Te", "Te", "Cd", "Cd", "Cd", "Te", "Te", "Te", "Cd", "Cd", "Cd", "Te", "Te", "Te", "Cd", "Cd", "Cd", "Te", "Te", "Te", "Cd", "Cd", "Cd", "Te", "Te", "Te", "Cd", "Cd", "Cd", "Te", "Te", "Te", "Cd", "Cd", "Cd", "Cd", "Cd", "Te", "Cd", "Te", "Te", "Cd", "Te", "Te", "Te", "Cd", "Au", "Cd", "Au", "Au", "Au", "Au", "Au", "Au", "Au", "Au", "Au", "Au", "Au", "Au", "Au", "Au", "Au", "Au", "Au", "Au", "Au", "Au", "Au", "Au", "Au", "Au", "Au", "Au", "Au", "Au", "Au", "Au", "Au", "Au", "Au", "Au", "Au", "Au", "Au", "Au", "Au", "Au", "Au", "Au", "Au", "Au", "Au", "Au", "Au", "Au", "Au", "Au"], "cartesian_positions_angstrom": [[-11.33, 6.426, -18.219], [-4.436, 6.38, -18.191], [-3.043, 3.664, -18.176], [-12.774, 2.534, -18.195], [-9.979, 3.723, -18.193], [-7.234, 4.98, -18.177], [-1.622, 1.131, -18.101], [-8.572, 1.146, -18.12], [-5.834, 2.384, -18.11], [-0.312, 5.085, -18.092], [-13.369, 0.627, -16.279], [-10.569, 1.788, -16.254], [-9.292, 5.684, -16.252], [-6.53, 0.269, -16.222], [-12.192, 4.561, -16.223], [-2.51, 5.594, -16.208], [-5.107, 4.335, -16.206], [-3.852, 1.778, -16.152], [-0.892, 3.159, -16.063], [-7.812, 3.261, -15.987], [-10.257, 3.893, -14.394], [-0.366, 5.432, -14.376], [-4.567, 6.271, -14.245], [-2.099, 1.676, -14.01], [-7.114, 1.699, -13.851], [-11.828, 1.571, -13.76], [-9.432, 0.036, -13.653], [-4.578, 5.022, -11.697], [-2.336, 3.272, -11.632], [-0.041, 4.951, -11.616], [-11.646, 3.364, -11.51], [-6.817, 3.334, -11.505], [-9.228, 4.848, -11.444], [-2.335, 1.682, -9.291], [-11.595, 1.644, -9.255], [-6.918, 1.636, -9.255], [-4.604, 0.002, -9.285], [-0.022, 0.068, -9.289], [-9.265, 0.045, -9.187], [0.001, 4.947, -6.987], [-9.268, 4.902, -6.935], [-4.621, 4.93, -6.972], [-11.61, 3.293, -6.938], [-6.928, 3.288, -6.938], [-2.3, 3.293, -6.94], [-11.598, 1.64, -4.639], [-6.959, 1.64, -4.639], [-2.32, 1.64, -4.639], [-9.278, 0.0, -4.639], [-4.639, 0.0, -4.639], [0.0, 0.0, -4.639], [-9.278, 4.92, -2.32], [-4.639, 4.92, -2.32], [0.0, 4.92, -2.32], [-6.959, 3.28, -2.32], [-2.32, 3.28, -2.32], [-11.598, 3.28, -2.32], [-6.959, 1.64, 0.0], [-2.32, 1.64, 0.0], [-11.598, 1.64, 0.0], [-4.639, 0.0, 0.0], [0.0, 0.0, 0.0], [-9.278, 0.0, 0.0], [-4.639, 4.92, 2.32], [0.0, 4.92, 2.32], [-9.278, 4.92, 2.32], [-2.32, 3.28, 2.32], [-11.598, 3.28, 2.32], [-6.959, 3.28, 2.32], [-2.32, 1.64, 4.639], [-11.598, 1.64, 4.639], [-6.959, 1.64, 4.639], [0.0, 0.0, 4.639], [-9.278, 0.0, 4.639], [-4.639, 0.0, 4.639], [-0.019, 4.952, 6.978], [-9.296, 4.915, 6.952], [-4.602, 4.906, 6.945], [-11.632, 3.32, 6.935], [-6.959, 3.331, 6.903], [-2.286, 3.271, 6.947], [-4.488, 0.06, 9.178], [-9.344, 0.078, 9.207], [-6.914, 1.55, 9.15], [-0.019, 6.557, 9.318], [-11.644, 1.672, 9.286], [-2.256, 1.746, 9.366], [-7.084, 3.345, 11.326], [-9.504, 4.835, 11.444], [-4.766, 4.989, 11.526], [-13.695, 4.956, 11.685], [-2.243, 3.005, 11.911], [-7.918, 0.636, 12.04], [-11.952, 2.148, 12.047], [-5.479, -0.005, 13.656], [-12.481, 6.446, 13.737], [-1.522, 5.071, 13.827], [-2.774, 1.067, 13.874], [-0.178, 2.327, 13.877], [-9.851, 1.278, 13.884], [-4.201, 3.552, 13.896], [-8.229, 5.098, 13.911], [-6.959, 2.416, 13.922], [-11.041, 3.907, 13.944], [-11.892, 1.812, 15.754], [-3.5, 5.673, 15.783], [-13.209, 4.423, 15.771], [-6.235, 4.436, 15.786], [-7.638, 0.449, 15.862], [-10.439, 5.818, 15.856], [-4.896, 1.706, 15.852], [-0.715, 0.399, 15.848], [-2.101, 3.111, 15.865], [-8.992, 3.155, 15.873], [-13.922, 2.447, 17.761], [-12.534, 6.403, 17.77], [-11.14, 3.757, 17.756], [-2.787, 1.114, 17.798], [-1.382, 5.056, 17.808], [-6.95, 2.438, 17.81], [-5.534, 6.343, 17.807], [-4.199, 3.727, 17.788], [-9.733, 1.174, 17.792], [-8.349, 5.082, 17.822], [-0.704, 0.486, 19.761], [-13.212, 4.425, 19.738], [-11.829, 1.798, 19.732], [-3.462, 5.705, 19.77], [-2.092, 3.1, 19.761], [-7.641, 0.458, 19.77], [-6.258, 4.396, 19.778], [-4.867, 1.775, 19.768], [-10.447, 5.73, 19.734], [-9.047, 3.1, 19.764], [-1.395, 5.066, 21.745], [-13.913, 2.488, 21.708], [-12.526, 6.404, 21.684], [-4.173, 3.744, 21.76], [-2.784, 1.142, 21.736], [-8.376, 5.041, 21.737], [-6.96, 2.419, 21.732], [-5.547, 6.356, 21.715], [-11.127, 3.755, 21.703], [-9.717, 1.1, 21.713]]}, "structure_relaxed_in_r2scan": {"lattice_angstrom": [[0.0, 6.561, 0.0], [-13.917, 0.0, 0.0], [-1.851, -1.904, 41.819]], "species": ["Au", "Au", "Au", "Au", "Au", "Au", "Au", "Au", "Au", "Au", "Au", "Au", "Au", "Au", "Au", "Au", "Au", "Au", "Au", "Au", "Au", "Cd", "Cd", "Te", "Te", "Te", "Cd", "Te", "Cd", "Te", "Cd", "Cd", "Te", "Te", "Te", "Te", "Cd", "Cd", "Cd", "Te", "Te", "Te", "Cd", "Cd", "Cd", "Te", "Te", "Te", "Cd", "Cd", "Cd", "Te", "Te", "Te", "Cd", "Cd", "Cd", "Te", "Te", "Te", "Cd", "Cd", "Cd", "Te", "Te", "Te", "Cd", "Cd", "Cd", "Te", "Te", "Te", "Cd", "Cd", "Cd", "Te", "Te", "Te", "Cd", "Cd", "Cd", "Cd", "Cd", "Te", "Cd", "Te", "Te", "Cd", "Te", "Te", "Te", "Cd", "Au", "Cd", "Au", "Au", "Au", "Au", "Au", "Au", "Au", "Au", "Au", "Au", "Au", "Au", "Au", "Au", "Au", "Au", "Au", "Au", "Au", "Au", "Au", "Au", "Au", "Au", "Au", "Au", "Au", "Au", "Au", "Au", "Au", "Au", "Au", "Au", "Au", "Au", "Au", "Au", "Au", "Au", "Au", "Au", "Au", "Au", "Au", "Au", "Au", "Au", "Au", "Au"], "cartesian_positions_angstrom": [[-11.311, 6.373, -18.253], [-4.43, 6.349, -18.18], [-3.058, 3.617, -18.196], [-12.745, 2.542, -18.216], [-9.984, 3.699, -18.215], [-7.272, 4.927, -18.201], [-1.641, 1.111, -18.096], [-8.553, 1.13, -18.132], [-5.839, 2.362, -18.119], [-0.358, 5.058, -18.104], [-13.382, 0.636, -16.341], [-10.599, 1.726, -16.31], [-9.276, 5.679, -16.272], [-6.544, 0.228, -16.244], [-12.268, 4.594, -16.229], [-2.521, 5.541, -16.191], [-5.11, 4.329, -16.218], [-3.874, 1.777, -16.146], [-0.877, 3.146, -16.056], [-7.804, 3.231, -15.988], [-10.289, 3.862, -14.502], [-0.388, 5.494, -14.364], [-4.536, 6.293, -14.266], [-2.102, 1.721, -13.988], [-7.127, 1.654, -13.842], [-11.756, 1.58, -13.731], [-9.433, -0.056, -13.66], [-4.592, 5.042, -11.704], [-2.342, 3.302, -11.647], [-0.019, 4.962, -11.608], [-11.592, 3.389, -11.545], [-6.829, 3.328, -11.552], [-9.2, 4.878, -11.363], [-2.335, 1.69, -9.294], [-11.598, 1.669, -9.252], [-6.911, 1.66, -9.25], [-4.612, 0.011, -9.295], [-0.017, 0.077, -9.3], [-9.264, 0.084, -9.163], [-0.004, 4.954, -6.984], [-9.269, 4.91, -6.917], [-4.619, 4.936, -6.969], [-11.615, 3.3, -6.944], [-6.931, 3.298, -6.942], [-2.304, 3.29, -6.953], [-11.598, 1.64, -4.639], [-6.959, 1.64, -4.639], [-2.32, 1.64, -4.639], [-9.278, 0.0, -4.639], [-4.639, 0.0, -4.639], [0.0, 0.0, -4.639], [-9.278, 4.92, -2.32], [-4.639, 4.92, -2.32], [0.0, 4.92, -2.32], [-6.959, 3.28, -2.32], [-2.32, 3.28, -2.32], [-11.598, 3.28, -2.32], [-6.959, 1.64, 0.0], [-2.32, 1.64, 0.0], [-11.598, 1.64, 0.0], [-4.639, 0.0, 0.0], [0.0, 0.0, 0.0], [-9.278, 0.0, 0.0], [-4.639, 4.92, 2.32], [0.0, 4.92, 2.32], [-9.278, 4.92, 2.32], [-2.32, 3.28, 2.32], [-11.598, 3.28, 2.32], [-6.959, 3.28, 2.32], [-2.32, 1.64, 4.639], [-11.598, 1.64, 4.639], [-6.959, 1.64, 4.639], [0.0, 0.0, 4.639], [-9.278, 0.0, 4.639], [-4.639, 0.0, 4.639], [-0.02, 4.952, 6.973], [-9.297, 4.933, 6.947], [-4.595, 4.921, 6.939], [-11.625, 3.325, 6.944], [-6.957, 3.364, 6.888], [-2.293, 3.268, 6.965], [-4.509, 0.034, 9.231], [-9.307, 0.085, 9.242], [-6.899, 1.558, 9.063], [-0.028, 6.552, 9.334], [-11.635, 1.667, 9.272], [-2.272, 1.738, 9.376], [-7.107, 3.232, 11.326], [-9.446, 4.83, 11.432], [-4.804, 4.925, 11.522], [-13.677, 4.955, 11.676], [-2.207, 3.013, 11.928], [-7.94, 0.592, 12.163], [-11.97, 2.173, 12.042], [-5.446, -0.032, 13.68], [-12.46, 6.442, 13.74], [-1.517, 5.067, 13.827], [-2.776, 1.052, 13.877], [-0.195, 2.268, 13.857], [-9.916, 1.316, 13.904], [-4.171, 3.534, 13.919], [-8.2, 5.033, 13.972], [-6.932, 2.409, 13.947], [-11.023, 3.937, 13.984], [-11.936, 1.832, 15.762], [-3.499, 5.663, 15.797], [-13.23, 4.418, 15.762], [-6.197, 4.42, 15.82], [-7.626, 0.443, 15.878], [-10.418, 5.838, 15.874], [-4.898, 1.691, 15.882], [-0.732, 0.37, 15.868], [-2.09, 3.098, 15.872], [-8.967, 3.135, 15.906], [-13.935, 2.436, 17.752], [-12.543, 6.411, 17.758], [-11.138, 3.767, 17.733], [-2.796, 1.113, 17.811], [-1.385, 5.045, 17.815], [-6.945, 2.426, 17.831], [-5.519, 6.329, 17.83], [-4.196, 3.717, 17.8], [-9.734, 1.181, 17.788], [-8.348, 5.094, 17.83], [-0.72, 0.494, 19.75], [-13.21, 4.432, 19.711], [-11.825, 1.816, 19.7], [-3.455, 5.7, 19.769], [-2.095, 3.101, 19.757], [-7.625, 0.465, 19.761], [-6.268, 4.389, 19.777], [-4.879, 1.774, 19.776], [-10.469, 5.742, 19.704], [-9.046, 3.109, 19.747], [-1.398, 5.089, 21.733], [-13.917, 2.52, 21.666], [-12.539, 6.423, 21.647], [-4.183, 3.758, 21.746], [-2.797, 1.154, 21.719], [-8.396, 5.054, 21.717], [-6.983, 2.444, 21.713], [-5.554, 6.346, 21.698], [-11.126, 3.774, 21.653], [-9.723, 1.094, 21.663]]}}], "notes_on_the_results": {"notes": ["the calculated gap is 0.2 to 0.4 eV narrower than the measured one"]}, "run_times": ["structure search with the learned potential PET-MAD, 2 runs (139 to 144 atoms): 634 to 706 s each on 16 vCPUs (AMD EPYC).", "r²SCAN relaxation in our DFT code, 2 runs (139 to 144 atoms): 262 to 818 s each on 16 vCPUs (Intel Xeon).", "r²SCAN single point in our DFT code (139 atoms): 1,852 s on 16 vCPUs (AMD EPYC).", "r²SCAN single point in our DFT code (144 atoms): 170 s on 60 vCPUs (AMD EPYC)."]}